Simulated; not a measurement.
{"formula": "RbFeMo2O8", "space_group": "P-3", "property": "effective masses", "method": {"name": "r²SCAN+U without spin–orbit coupling or phonons, as the bare bands' conductivity masses, averaged over each edge's carriers at 300 K", "program": "The DFT code and BoltzTraP2 26.3.1"}, "notes": ["A carrier's mass is the harmonic mean over directions.", "The distance to the next band is the least at one k-point, among the states within 0.1 eV of the edge.", "The masses are averaged over magnetic domains.", "The moments are held in their order, which a real crystal may have lost at 300 K. Another order, even of nearly the same energy, can halve or double a heavy mass.", "Values are capped at 50 mₑ. A heavier mass is only rough, and the interpolation's noise can make it far too light.", "These masses can depend strongly on the U, and with the same U two codes differed by a quarter in one of our tests. Real carriers in such a crystal may hop as small polarons, which are left out.", "The remaining notes are on the crystal's structure and ground state.", "In our tests on oxides, the gap in r²SCAN with a U missed measured ones by 0.5 eV on average, and was about as often too wide as too narrow.", "r²SCAN+U can choose the wrong magnetic order, or give one to a crystal that really has none."], "caution": "Some of these results are doubtful; see the notes after them.", "values": {"electron_mass_mₑ": 3.8, "electron_masses_by_direction_mₑ": {"in the ab plane": 2.6, "along c": "over 50"}, "electron_density_of_states_mass_mₑ": 7.3, "effective_density_of_conduction_states_at_300_K_per_cm3": 4.9e+20, "distance_to_the_next_conduction_band_of_its_spin_eV": 0.07, "hole_mass_mₑ": 7.4, "hole_masses_by_direction_mₑ": {"in the ab plane": 5.1, "along c": "over 50"}, "hole_density_of_states_mass_mₑ": 12, "effective_density_of_valence_states_at_300_K_per_cm3": 1e+21, "distance_to_the_next_valence_band_of_its_spin_eV": 0.01}, "structure": {"cell": {"a": 5.603, "c": 7.579}, "sites": [["Rb", "1a", 0, 0, 0], ["Fe", "1b", 0, 0, 0.5], ["Mo", "2d", "1/3", "2/3", 0.2726], ["O", "2d", "1/3", "2/3", 0.0454], ["O", "6g", 0.1014, 0.3242, 0.3443]], "relaxed_in": "r²SCAN+U (U = 2.5 eV on Fe and 2.7 eV on Mo)", "starting_structure": "a calculated one from the Materials Project"}, "ground_state": {"method": "r²SCAN+U", "program": "dft", "energy_above_hull_meV_per_atom": 0, "magnetic_order": "antiferromagnetic"}, "notes_on_the_results": {"notes": ["Electrons: 2.56 mₑ in the ab plane and 450 along c, with a harmonic mean of 3.82. Their density-of-states mass, with all bands and valleys, is 7.29 mₑ. At the edge's own wavevector, the next band of its spin lies 0.16 eV higher. Among the states within 0.1 eV of the edge, that vertical distance falls to about 0.07 eV.", "Holes: 5.07 mₑ in the ab plane and 110 along c, with a harmonic mean of 7.44. Their density-of-states mass, with all bands and valleys, is 11.8 mₑ. At the edge's own wavevector, the next band of its spin lies 0.02 eV lower. Among the states within 0.1 eV of the edge, that vertical distance falls to about 0.01 eV.", "The magnetic cell is twice as large as the crystal's primitive cell. That folds the bands, so the next band can be the same one, brought from another wavevector."], "on_the_method": {"known_error": "We have no test on magnets or on bands as narrow as its electrons' and holes', whose masses depend strongly on the functional and the U, and whose real carriers often hop as small polarons."}}, "run_times": {"this_property": ["r²SCAN+U single point with band energies, 5 runs (24 atoms, 96 k-points, spin-polarised): from 33 s (bands at 76 k-points) to 2.4 min (bands at 320 k-points) on 16 vCPUs (AMD EPYC), summing to 7.4 min.", "BoltzTraP2, band interpolation and Boltzmann transport (24 atoms, 24 bands, 452 irreducible k-points): 20 s on 4 vCPUs (AMD EPYC).", "Together these used 2.0 vCPU-hours."]}}